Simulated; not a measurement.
{"formula": "(NH4)2(N2H6)(SO4)2", "space_group": "P-1", "property": "refractive index and optical absorption", "method": {"name": "r²SCAN+rVV10 by independent particles, moved to HSE06's gap, without excitons, local fields, phonons or spin–orbit coupling", "program": "dft", "known_error": "In our tests on three crystals of molecules or rare-gas atoms the refractive index was 6 to 9% too high, partly because their relaxed cells are denser than the measured ones."}, "notes": ["The onsets rest on HSE06's gap, which is too narrow in such crystals, and leave out excitons, which lower a real edge and so take back much of that error, or reverse it. In our two tests, that gap lay 0.3 and 0.4 eV above the measured edge of absorption.", "The remaining notes are on the crystal's structure and ground state.", "In a crystal of molecules, the gap in r²SCAN+rVV10 was typically 35 to 45% narrower than by G₀W₀ in our tests."], "values": {"refractive_index_at_long_wavelengths": 1.57, "electronic_permittivity": 2.47, "refractive_index_at_589_nm": 1.58, "refractive_index_at_589_nm_by_polarisation": {"at 34° from c": 1.57, "at 52° from a": 1.58, "at 29° from b": 1.6}, "birefringence_at_long_wavelengths": 0.03, "birefringence_at_589_nm": 0.031, "abbe_number": 86, "onset_of_direct_absorption_at_1_per_μm_eV": 8.44, "onset_above_band_gap_eV": 1.05, "onset_of_direct_absorption_at_10_per_μm_eV": 9.36, "direct_absorption_at_589_nm_per_μm": 0, "efficiency_of_an_ideal_solar_cell_0.5_μm_thick_by_direct_absorption_percent": 0.0}, "structure": {"cell": {"a": 5.569, "b": 5.554, "c": 8.439, "alpha": 71.4, "beta": 73, "gamma": 65.05}, "sites": [["N", "2i", 0.0659, 0.3645, 0.4867], ["N", "2i", 0.1866, 0.7149, 0.9132], ["H", "2i", 0.0054, 0.7404, 0.8879], ["H", "2i", 0.0801, 0.7176, 0.5019], ["H", "2i", 0.1837, 0.3662, 0.3667], ["H", "2i", 0.1829, 0.2522, 0.5808], ["H", "2i", 0.1805, 0.6799, 0.0407], ["H", "2i", 0.2262, 0.8924, 0.8559], ["H", "2i", 0.3434, 0.5564, 0.8662], ["S", "2i", 0.4154, 0.8762, 0.2749], ["O", "2i", 0.2953, 0.1676, 0.1907], ["O", "2i", 0.2852, 0.2063, 0.7641], ["O", "2i", 0.3227, 0.8382, 0.4621], ["O", "2i", 0.3372, 0.7035, 0.2128]], "relaxed_in": "r²SCAN+rVV10", "starting_structure": "a calculated one from the Materials Project"}, "ground_state": {"method": "r²SCAN+rVV10", "program": "dft", "energy_above_hull_meV_per_atom": 45, "magnetic_order": "none"}, "notes_on_the_results": {"notes": ["Every transition is moved up by 1.33 eV, which makes the least direct gap 7.45 eV, as in HSE06. The band gap in HSE06 is 7.39 eV, and without phonons nothing is absorbed between the two.", "The transition across r²SCAN+rVV10's least direct gap, at Γ, is forbidden or nearly so: its Kane energy 2|p|²/m is under 0.01 eV. The first transition at that point whose mean Kane energy is 1 eV or more lies 1.72 eV higher.", "Direct absorption that is under 1 per μm, but can still matter in a thick piece, begins at the least direct gap of 7.45 eV.", "Some polarisation reaches 1 per μm at 8.31 eV, and at 8.59 eV all of them do, a spread of 0.29 eV. The first polarisation lies at 29° from b and the last at 15° from c, 86° apart.", "Up to 14 eV, the mean ε₂, smoothed by 0.1 eV, has peaks of 2.8 at 11.0 eV and 2.8 at 13.1 eV."]}, "run_times": {"this_property": ["HSE06 single point (28 atoms, 32 k-points): 7 s on 16 vCPUs (AMD EPYC).", "r²SCAN+rVV10 single point with independent-particle optics (28 atoms, 80 k-points, 40-point k-mesh for the optics, 111 bands, k·p interpolation between the k-points): 13 s on 16 vCPUs (AMD EPYC).", "r²SCAN+rVV10 single point with independent-particle optics (28 atoms, 80 k-points, 1 k-point for the optics, 46 empty bands): 9 s on 16 vCPUs (AMD EPYC).", "Together these used 7.7 vCPU-minutes."]}}